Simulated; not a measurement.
{"formula": "LaCuGa", "space_group": "P-6m2", "property": "electric field gradients and quadrupole couplings", "method": {"name": "r²SCAN", "program": "dft", "known_error": "In our tests on 74 crystals, 83 quadrupole couplings of various elements lay typically 10% from the measured ones, and within 25% four times in five, though small ones can be far off."}, "notes": ["The gradients are for atoms at rest. Vzz is the tensor's principal value of largest size. A coupling is the size of eQVzz/h, for the isotope's tabulated quadrupole moment Q (Stone, IAEA, INDC(NDS)-0833, 2021). A site's number counts its element's sites in the structure's order."], "caution": "Some of these results are doubtful; see the notes after them.", "values": {"sites": {"La1": {"Vzz_1e21_V_per_m2": -7.09, "asymmetry": 0.0, "isotope": "139La", "quadrupole_coupling_size_MHz": 35.3, "highest_NQR_line_MHz": 7.57}, "La2": {"Vzz_1e21_V_per_m2": -1.66, "asymmetry": 0.0, "isotope": "139La", "quadrupole_coupling_size_MHz": 8.28, "highest_NQR_line_MHz": 1.77}, "Cu": {"Vzz_1e21_V_per_m2": 10.9, "asymmetry": 0.0, "Vzz_axis": "along c", "isotope": "63Cu", "quadrupole_coupling_size_MHz": 58.0, "highest_NQR_line_MHz": 29.0}, "Ga": {"Vzz_1e21_V_per_m2": 10.0, "asymmetry": 0.0, "isotope": "69Ga", "quadrupole_coupling_size_MHz": 41.4, "highest_NQR_line_MHz": 20.7}}}, "structure": {"cell": {"a": 4.464, "c": 7.682}, "sites": [["La", "1a", 0, 0, 0], ["La", "1b", 0, 0, 0.5], ["Cu", "2h", "1/3", "2/3", 0.247], ["Ga", "2i", "2/3", "1/3", 0.259]], "relaxed_in": "r²SCAN", "starting_structure": "a calculated one from the Alexandria database"}, "ground_state": {"method": "r²SCAN", "program": "dft", "energy_above_hull_meV_per_atom": 20, "magnetic_order": "none"}, "notes_on_the_results": {"notes": ["By Löwdin's projections, Cu's d orbitals hold 9.69 electrons, and dxy + dx²−y² − (dxz + dyz)/2 − dz² is −0.03, with z along the axis of Vzz. These counts move charge from anions to cations, so they compare only between sites with like neighbours, and to about 0.03 electron. A positive imbalance makes Vzz more positive, but uneven p orbitals, which aren't counted, often outweigh it.", "At La1, La2 and Ga, a coarser mesh of k-points may change the gradient by up to a quarter, or by 0.04 × 10²¹ V/m² where it is small."]}, "run_times": {"this_property": ["r²SCAN single point with electric field gradients, 2 runs (6 atoms): 38 s (1,764 k-points) and 67 s (3,564 k-points) on 4 vCPUs (Intel Xeon).", "r²SCAN single point (6 atoms, 847 k-points): 28 s on 4 vCPUs (Intel Xeon).", "Together these used 8.9 vCPU-minutes."]}}